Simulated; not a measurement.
{"series": "on β-Si₃N₄(0001) with 6.0 NH₂ and 6.0 NH per nm²: first SiCl₄ binds at N–H and loses Cl as HCl; and in this step HY replaces the grafted group's Cl with Y, releasing HCl", "what_changes": "the molecule HY", "about": "These values are gathered from the members' own records, and the series may have further members that aren't given here. A pair of members is compared in the methods that have both. The methods disagree on it if two put it in opposite orders, each by more than any stated margin, and it's otherwise too close to tell if one is within that margin. Signs are counted likewise. A percentage is null where the mean size is within the margin. Agreement between methods doesn't show that they're right.", "quantities": [{"quantity": "the barrier from the lowest earlier minimum on the surface to the saddle, in eV"}, {"quantity": "the saddle's energy from the gas, in eV"}, {"quantity": "the adsorption energy, in eV", "methods_and_checks": ["Plane-wave PAW DFT on slabs in the DFT code, with no zero-point terms. A learned potential proposed the structures, r²SCAN+rVV10 converged them, and any other method is a single point on those. This sort of step missed our check against measurements. Against 4 measured apparent activation energies, of silanes with silica's OH and of water with Al–CH₃, with zero-point terms added, r²SCAN+rVV10 was off by 0.27 eV on average (31% of their mean size), and too low in 2. On the same structures the error was 0.26 eV (30%) in HSE06-D3(BJ), 0.28 eV (33%) in rev-vdW-DF2, 0.48 eV (56%) in RPBE. Of 5 differences over 0.3 eV between those cases, r²SCAN+rVV10 had the right sign in 3, and was off by 0.45 eV (55%) on average. One reference was measured in supercritical CO₂, and one is our slope through two measured rates. No barrier of a metal precursor, or on a nitride, was checked. As a rough test of energies, one molecule's ligand exchanges in r²SCAN+rVV10 released this share of a whole cycle's measured heat, which includes the film's condensation: 72% for Al₂O₃. RPBE has no dispersion term, so can put a state that dispersion binds, as it does a large adsorbed molecule, far too high. The methods' agreement is therefore also counted without it. A value “on a cluster” is a hybrid's on the slab, corrected to the named method on a cluster that is cut from it, and so isn't independent of that hybrid's."], "members": [{"member": "NH₃", "r²SCAN+rVV10": -0.36, "CCSD(T) on a cluster": -0.32, "HSE06-D3(BJ)": -0.33, "rev-vdW-DF2": -0.28, "RPBE": 0.24, "ωB97M-V": -0.34}, {"member": "N₂H₄", "note": "Its own record lists a doubt.", "r²SCAN+rVV10": -0.69, "CCSD(T) on a cluster": -0.6, "HSE06-D3(BJ)": -0.63, "rev-vdW-DF2": -0.62, "RPBE": 0.14, "ωB97M-V": -0.6}], "agreement": {"margin": 0.03, "all methods but CCSD(T) on a cluster and RPBE": {"on_each_member's_sign": {"agree": 2, "disagree": 0}, "on_each_pair's_order": {"agree": 1, "disagree": 0}}, "all methods": {"on_each_member's_sign": {"agree": 0, "disagree": 2}, "on_each_pair's_order": {"agree": 1, "disagree": 0}}, "HSE06-D3(BJ) against r²SCAN+rVV10": {"on_each_member's_sign": {"agree": 2, "disagree": 0}, "on_each_pair's_order": {"agree": 1, "disagree": 0}, "mean_difference": 0.045, "mean_absolute_difference_as_percent_of_the_mean_size": 8.6, "mean_absolute_difference_in_changes_between_members_as_percent_of_their_mean_size": 9.1}, "rev-vdW-DF2 against r²SCAN+rVV10": {"on_each_member's_sign": {"agree": 2, "disagree": 0}, "on_each_pair's_order": {"agree": 1, "disagree": 0}, "mean_difference": 0.075, "mean_absolute_difference_as_percent_of_the_mean_size": 14.3, "mean_absolute_difference_in_changes_between_members_as_percent_of_their_mean_size": 3.0}, "ωB97M-V against r²SCAN+rVV10": {"on_each_member's_sign": {"agree": 2, "disagree": 0}, "on_each_pair's_order": {"agree": 1, "disagree": 0}, "mean_difference": 0.055, "mean_absolute_difference_as_percent_of_the_mean_size": 10.5, "mean_absolute_difference_in_changes_between_members_as_percent_of_their_mean_size": 21.2}, "CCSD(T) on a cluster against r²SCAN+rVV10": {"on_each_member's_sign": {"agree": 2, "disagree": 0}, "on_each_pair's_order": {"agree": 1, "disagree": 0}, "mean_difference": 0.065, "mean_absolute_difference_as_percent_of_the_mean_size": 12.4, "mean_absolute_difference_in_changes_between_members_as_percent_of_their_mean_size": 15.2}, "RPBE against r²SCAN+rVV10": {"on_each_member's_sign": {"agree": 0, "disagree": 2}, "on_each_pair's_order": {"agree": 1, "disagree": 0}, "mean_difference": 0.715, "mean_absolute_difference_as_percent_of_the_mean_size": 136.2, "mean_absolute_difference_in_changes_between_members_as_percent_of_their_mean_size": 69.7}}}, {"quantity": "the reaction energy, in eV", "methods_and_checks": ["Plane-wave PAW DFT on slabs in the DFT code, with no zero-point terms. A learned potential proposed the structures, r²SCAN+rVV10 converged them, and any other method is a single point on those. This sort of step missed our check against measurements. Against 4 measured apparent activation energies, of silanes with silica's OH and of water with Al–CH₃, with zero-point terms added, r²SCAN+rVV10 was off by 0.27 eV on average (31% of their mean size), and too low in 2. On the same structures the error was 0.26 eV (30%) in HSE06-D3(BJ), 0.28 eV (33%) in rev-vdW-DF2, 0.48 eV (56%) in RPBE. Of 5 differences over 0.3 eV between those cases, r²SCAN+rVV10 had the right sign in 3, and was off by 0.45 eV (55%) on average. One reference was measured in supercritical CO₂, and one is our slope through two measured rates. No barrier of a metal precursor, or on a nitride, was checked. As a rough test of energies, one molecule's ligand exchanges in r²SCAN+rVV10 released this share of a whole cycle's measured heat, which includes the film's condensation: 72% for Al₂O₃. RPBE has no dispersion term, so can put a state that dispersion binds, as it does a large adsorbed molecule, far too high. The methods' agreement is therefore also counted without it. A value “on a cluster” is a hybrid's on the slab, corrected to the named method on a cluster that is cut from it, and so isn't independent of that hybrid's."], "members": [{"member": "NH₃", "r²SCAN+rVV10": 0.29, "CCSD(T) on a cluster": 0.25, "HSE06-D3(BJ)": 0.32, "rev-vdW-DF2": 0.28, "RPBE": 0.28, "ωB97M-V": 0.26}, {"member": "N₂H₄", "note": "Its own record lists a doubt.", "r²SCAN+rVV10": 0.15, "HSE06-D3(BJ)": 0.21, "rev-vdW-DF2": 0.16, "RPBE": 0.42, "ωB97M-V": 0.11}], "agreement": {"margin": 0.03, "all methods but CCSD(T) on a cluster and RPBE": {"on_each_member's_sign": {"agree": 2, "disagree": 0}, "on_each_pair's_order": {"agree": 1, "disagree": 0}}, "all methods": {"on_each_member's_sign": {"agree": 2, "disagree": 0}, "on_each_pair's_order": {"agree": 0, "disagree": 1}}, "HSE06-D3(BJ) against r²SCAN+rVV10": {"on_each_member's_sign": {"agree": 2, "disagree": 0}, "on_each_pair's_order": {"agree": 1, "disagree": 0}, "mean_difference": 0.045, "mean_absolute_difference_as_percent_of_the_mean_size": 20.5, "mean_absolute_difference_in_changes_between_members_as_percent_of_their_mean_size": 21.4}, "rev-vdW-DF2 against r²SCAN+rVV10": {"on_each_member's_sign": {"agree": 2, "disagree": 0}, "on_each_pair's_order": {"agree": 1, "disagree": 0}, "mean_difference": 0.0, "mean_absolute_difference_as_percent_of_the_mean_size": 4.5, "mean_absolute_difference_in_changes_between_members_as_percent_of_their_mean_size": 14.3}, "ωB97M-V against r²SCAN+rVV10": {"on_each_member's_sign": {"agree": 2, "disagree": 0}, "on_each_pair's_order": {"agree": 1, "disagree": 0}, "mean_difference": -0.035, "mean_absolute_difference_as_percent_of_the_mean_size": 15.9, "mean_absolute_difference_in_changes_between_members_as_percent_of_their_mean_size": 7.1}, "RPBE against r²SCAN+rVV10": {"on_each_member's_sign": {"agree": 2, "disagree": 0}, "on_each_pair's_order": {"agree": 0, "disagree": 1}, "mean_difference": 0.13, "mean_absolute_difference_as_percent_of_the_mean_size": 63.6, "mean_absolute_difference_in_changes_between_members_as_percent_of_their_mean_size": 200.0}}}]}